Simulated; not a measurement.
{"formula": "Ba5P3", "space_group": "C2/m", "property": "a calculation that gave no result", "of": {"calculation": "the spins' linear response", "settings": {"transition": "Curie", "functional": "r2SCAN"}}, "method": {"name": "the spins' linear response, for the crystal as relaxed in r²SCAN+rVV10", "program": "dft"}, "caution": "The crystal's structure or ground state is in some doubt; see the notes after the results.", "structure": {"cell": {"a": 7.836, "b": 17.027, "c": 8.708, "beta": 104.93}, "sites": [["Ba", "4i", 0.2204, 0, 0.4655], ["Ba", "8j", 0.1858, 0.3071, 0.7089], ["Ba", "8j", 0.2446, 0.107, 0.8989], ["P", "4g", 0, 0.2472, 0], ["P", "4h", 0, 0.1582, 0.5], ["P", "4i", 0.4603, 0, 0.2273]], "relaxed_in": "r²SCAN+rVV10", "starting_structure": "a calculated one from the Alexandria database"}, "ground_state": {"method": "r²SCAN+rVV10", "program": "dft", "energy_above_hull_meV_per_atom": 53, "magnetic_order": "ferromagnetic", "kind_of_order_is_decided_in_this_method": false}, "notes_on_the_results": {"notes": ["The calculation in r²SCAN gave no ordering temperature. The response couldn't be completed, as happens where a moment dies on the finer mesh or the state is unstable, so there are no values.", "The remaining notes are on the crystal's structure and ground state.", "The crystal lies 53 meV per atom above another structure of this formula, one built by analogy in space group P6_3/mcm.", "The magnetic order is undecided, since a rougher run with opposed spins, which are slight within the atomic spheres, ended near or below parallel spins and wasn't followed up. DFT often gives a metal weak moments that the real one lacks, so this one's may not be real."]}, "run_times": {"this_calculation": ["r²SCAN single point (16 atoms, 40 k-points, spin-polarised, light settings): 11 s on 16 vCPUs (Intel Xeon).", "r²SCAN single point with exchange couplings, stopped by an error (16 atoms, 192 k-points, spin-polarised): 14 min on 16 vCPUs (Intel Xeon).", "Together these used 3.7 vCPU-hours."]}}